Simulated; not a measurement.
{"property": "hyperfine couplings of a paramagnetic defect, as ESR and ENDOR would see them", "host": "zinc-blende GaAs", "formula": "GaAs", "defect": "Ga on a site of As next to N on a site of As", "symbol": "Ga_As–N_As", "charge": 1, "spin_S": "1/2", "method": "Every coupling is calculated by DFT, and not measured, in the plane-wave PAW program VASP 6.6.1 (a patched build), with the tensors as in Szász, Hornos, Marsman and Gali (Phys. Rev. B 88, 075202). Each is under its method's name: the screened hybrid HSE06; DD-PBE0, an unscreened hybrid with a share of 1/ε∞ = 0.086 of exact exchange (with ε∞ from r²SCAN in our DFT code); the meta-GGA r²SCAN; or the GGA PBEsol. With less exact exchange a trapped carrier tends to spread further. The cell has 216 sites, on r²SCAN's lattice from our DFT code, with one mean-value k-point, a cutoff of 400 eV and the PAW files As_GW, Ga_GW and N. The starting structure and the spin came from an earlier search over sites, shapes and spins, in r²SCAN and HSE06 in our DFT code. HSE06 relaxed it at that spin, aiming at forces under 0.05 eV/Å. Each method was then made self-consistent at that one structure and spin, from HSE06's orbitals. To show the one k-point's error, which is probably smaller in the hybrids, PBEsol was also run on a 2×2×2 Monkhorst–Pack mesh. The contact term includes VASP's perturbative term for the core's polarisation at N, which VASP finds with a GGA's potential in every method. It leaves out the frozen core's polarisation at As and Ga. No quadrupole coupling is given for Ga, as the field gradient there depends too much on the PAW file or on spin–orbit coupling. The calculation is scalar-relativistic, with no spin–orbit coupling, and so has no g shift and no orbital term. It has no vibrations either. Nuclear spins, moments and abundances are from EasySpin's table, after Stone (IAEA INDC(NDS)-0658 and 0650).", "lab_check": "For nuclei other than transition-metal guests' own, the method passed its check against 73 measured couplings of 45 centres: HSE06's median error in a coupling's size was 7%, with 65 within 30%. DD-PBE0's was 7%, r²SCAN's 10% and PBEsol's 19%. HSE06's median error in 16 measured quadrupole couplings' sizes was 8%, and 58 of 71 centres had the point group of their source's model. Signs weren't checked, and many of the measured values were read from abstracts or from others' tables. Another 8 measured centres have no finished calculation.", "known_error": "In tests in HSE06 on a few centres, the largest coupling of the atom with the most spin changed by up to 7% in a cell twice as large (5 centres, in SiC, AlN, Si₃N₄ and HfO₂), by up to 3% with a higher cutoff and finer grids (9 centres), and by under 1% when relaxed further (10). In the first two of those tests, weaker couplings changed by up to 11% and 6%. All of those were at the Γ point. For five more centres in smaller cells of InGaZnO₄, In₂O₃ and ZnO, three of them at a mean-value point, the higher cutoff and finer grids changed none by over 4%. In narrower gaps the spin reaches further, and the errors are larger: for Se⁺ in Si, in PBEsol, 512 sites on a mesh changed the nearest Si's coupling by about 20%, and a weaker one by over a factor of two. Each PAW file was tested on a few small radicals or free ions, against all-electron X2C in PySCF in the same functional, with the coupling's operator by our own code. Each isotope below has VASP's error in a for the worst test with s-like spin, and for the worst with pure p or d spin, whose a comes from polarisation alone, where there was such a test. Those errors are percentages of the all-electron HSE06 value, and a positive one lies on the side away from zero. With p or d spin, much of r²SCAN's and PBEsol's difference from HSE06 in a is this error in the core's treatment, so b and the atoms' spins compare the functionals more fairly. The field gradients weren't tested in that way. Quadrupole couplings of B, Zn, Ga, Ge and In may be somewhat off. Searching 61 defects again, with three times the random moves, found a lower state at 7 of their 183 stable charges (4%).", "definitions": "Couplings are for H = S·A·I, with the state's whole spin S, and include the sign of the isotope's magnetic moment. The isotropic part a is the contact term. The axial part b is half of the dipolar principal value of largest size, so an axial tensor has a + 2b along its axis and a − b across it. At g = 2, 28.0 MHz splits a line by 1 mT. Vzz is the electric field gradient's principal value of largest size, and η is |Vxx − Vyy|/|Vzz|. In the methods other than HSE06, b and Vzz are from the principal values whose axes lie nearest to HSE06's. An atom's spin is the net spin, in electrons, of all the space that is nearer to it than to any other atom, so a vacancy's is shared among its neighbours. The parts by angular momentum are those within its PAW sphere, which misses much of a diffuse orbital and can take in some of a neighbour's. Places are in Å from the defect's middle. They and the axes are in the Cartesian frame of the primitive cell below. A small v is a vacancy.", "notes": ["In PBEsol on the mesh a level is partly filled, or a filled one lies above an empty one, so there the state isn't a gapped ground state at this spin."], "structure_in_HSE06": {"in_words": "One Ga lies 0.31 Å from a 4-fold site of As, with 4 Ga at 2.46 to 3.06 Å. One N lies on a 4-fold site of As, with 4 Ga at 2.03 to 2.07 Å. Those two atoms are 3.99 Å apart.", "atoms_as_element_x_y_z_spin": ["Ga 1.34 -1.47 0.11 0.26", "N -1.34 1.47 -0.11 0.00", "Ga -0.11 0.30 1.00 0.04", "Ga -2.51 2.63 1.12 0.00", "Ga -0.11 2.64 -1.27 0.00", "Ga -2.49 0.22 -1.28 0.00", "Ga 3.01 -2.85 1.29 0.03", "Ga 0.09 -2.92 -1.59 0.20", "Ga 3.19 0.18 -1.69 0.00"]}, "spin_on_all_atoms_by_element": {"HSE06": {"As": 0.37, "Ga": 0.63, "N": 0.0}, "DD-PBE0": {"As": 0.41, "Ga": 0.59, "N": 0.0}, "r²SCAN": {"As": 0.4, "Ga": 0.59, "N": 0.0}, "PBEsol": {"As": 0.45, "Ga": 0.55, "N": 0.0}, "PBEsol on the mesh": {"As": 0.42, "Ga": 0.57, "N": 0.0}}, "isotopes": {"⁶⁹Ga": {"I": "3/2", "γ/2π_MHz/T": 10.248, "Q_barn": 0.171, "natural_abundance_percent": 60.108, "tests_on_radicals": {"with s-like spin": {"all_electron_a_in_HSE06_MHz": 1783, "VASP's_error_percent": {"HSE06": 1, "r²SCAN": -4, "PBEsol": 1}}, "with pure p spin": {"all_electron_a_in_HSE06_MHz": -310, "VASP's_error_percent": {"HSE06": 6, "r²SCAN": 39, "PBEsol": 2}}, "VASP's_error_in_b_in_HSE06_percent": 3}}, "¹⁴N": {"I": "1", "γ/2π_MHz/T": 3.078, "Q_barn": 0.02044, "natural_abundance_percent": 99.632, "tests_on_radicals": {"with s-like spin": {"all_electron_a_in_HSE06_MHz": 127, "VASP's_error_percent": {"HSE06": 2, "r²SCAN": 13, "PBEsol": 5}}, "with pure p spin": {"all_electron_a_in_HSE06_MHz": 26.2, "VASP's_error_percent": {"HSE06": 6, "r²SCAN": 67, "PBEsol": 22}}, "VASP's_error_in_b_in_HSE06_percent": 3}}, "⁷⁵As": {"I": "3/2", "γ/2π_MHz/T": 7.315, "Q_barn": 0.314, "natural_abundance_percent": 100.0, "tests_on_radicals": {"with s-like spin": {"all_electron_a_in_HSE06_MHz": 1127, "VASP's_error_percent": {"HSE06": 2, "r²SCAN": -3, "PBEsol": 3}}, "with pure p spin": {"all_electron_a_in_HSE06_MHz": -25.0, "VASP's_error_percent": {"HSE06": 43, "r²SCAN": 218, "PBEsol": -30}}, "VASP's_error_in_b_in_HSE06_percent": 1}}}, "about_the_shells": "No symmetry was imposed on the runs. The approximate point group has those of the crystal's operations that keep the nearby atoms within 0.07 Å (0.2 Å in a flexible network, if its bonds match), and the main spins and their couplings within 15%, in HSE06 or on a mesh if one was run. Spins and tensors are averaged over it, since the supercell and its k-point often have less symmetry than the defect. Where they split like nuclei by more than that, the group found is too low. A shell is the nuclei of one element that lie about as far from the defect's middle and whose principal values match within about 5% of the largest, by symmetry or by chance. Its values are their mean, and its place, neighbours and axis are those of one of them. Only the defect's own atoms, those with the most spin and the most strongly coupled are given, and none that lies nearly as close to the defect's image in the next cell. The values are for one frozen structure, whose spin can be gathered on fewer atoms than ESR finds. A real centre that hops or tunnels between like distortions shows their average, and one on another of the host's sites may differ.", "approximate_point_group": "C1", "shells": [{"nucleus": "⁶⁹Ga", "count": 1, "role": "the defect's own and the one with the most spin in HSE06", "place_Å": "1.34 -1.47 0.11", "neighbours": "3 Ga at 2.46 to 2.56 Å", "spin_on_each_atom": {"HSE06": 0.257, "DD-PBE0": 0.227, "r²SCAN": 0.236, "PBEsol": 0.198, "PBEsol on the mesh": 0.208}, "spin_in_its_sphere_in_HSE06": {"s": -0.002, "p": 0.213, "d": 0.011}, "isotropic_a_MHz": {"HSE06": -108, "DD-PBE0": -71.9, "r²SCAN": -139, "PBEsol": -25.2, "PBEsol on the mesh": -28.0}, "axial_b_MHz": {"HSE06": 85.8, "DD-PBE0": 74.9, "r²SCAN": 82.5, "PBEsol": 63.4, "PBEsol on the mesh": 65.2}, "principal_values_in_HSE06_MHz": [-195, -193, 63.2], "axis_of_b_in_HSE06": "0.35 0.55 0.75"}, {"nucleus": "¹⁴N", "count": 1, "role": "the defect's own", "place_Å": "-1.34 1.47 -0.11", "from_the_nearest_atom_with_the_most_spin_Å": 3.99, "neighbours": "4 Ga at 2.03 to 2.07 Å", "spin_on_each_atom": {"HSE06": 0.002, "DD-PBE0": 0.003, "r²SCAN": 0.003, "PBEsol": 0.004, "PBEsol on the mesh": 0.002}, "spin_in_its_sphere_in_HSE06": {"p": 0.001}, "isotropic_a_MHz": {"HSE06": -0.58, "DD-PBE0": -0.4, "r²SCAN": -0.14, "PBEsol": -0.23, "PBEsol on the mesh": -0.31}, "core's_part_of_a_in_HSE06_MHz": -0.12, "axial_b_MHz": {"HSE06": 0.3, "DD-PBE0": 0.33, "r²SCAN": 0.32, "PBEsol": 0.35, "PBEsol on the mesh": 0.2}, "principal_values_in_HSE06_MHz": [-1.01, -0.76, 0.02], "axis_of_b_in_HSE06": "-0.39 0.72 0.58", "quadrupole_coupling_eQVzz/h_MHz": {"HSE06": -0.23, "DD-PBE0": -0.23, "r²SCAN": -0.24, "PBEsol": -0.22, "PBEsol on the mesh": -0.36}, "η_in_HSE06": 0.3}, {"nucleus": "⁶⁹Ga", "count": 1, "place_Å": "0.09 -2.92 -1.59", "from_the_nearest_atom_with_the_most_spin_Å": 2.56, "neighbours": "3 As at 2.43 to 2.45 Å and 1 Ga at 2.56 Å", "spin_on_each_atom": {"HSE06": 0.203, "DD-PBE0": 0.177, "r²SCAN": 0.186, "PBEsol": 0.152, "PBEsol on the mesh": 0.162}, "spin_in_its_sphere_in_HSE06": {"s": 0.017, "p": 0.154, "d": 0.013}, "isotropic_a_MHz": {"HSE06": 218, "DD-PBE0": 209, "r²SCAN": 184, "PBEsol": 213, "PBEsol on the mesh": 228}, "axial_b_MHz": {"HSE06": 65.0, "DD-PBE0": 56.1, "r²SCAN": 61.8, "PBEsol": 46.8, "PBEsol on the mesh": 49.9}, "principal_values_in_HSE06_MHz": [348, 153, 152], "axis_of_b_in_HSE06": "0.57 0.57 0.59"}, {"nucleus": "⁷⁵As", "count": 1, "place_Å": "1.48 1.37 2.67", "from_the_nearest_atom_with_the_most_spin_Å": 3.83, "neighbours": "4 Ga at 2.44 to 2.54 Å", "spin_on_each_atom": {"HSE06": 0.053, "DD-PBE0": 0.053, "r²SCAN": 0.054, "PBEsol": 0.053, "PBEsol on the mesh": 0.043}, "spin_in_its_sphere_in_HSE06": {"s": 0.002, "p": 0.029, "d": 0.001}, "isotropic_a_MHz": {"HSE06": 46.7, "DD-PBE0": 39.9, "r²SCAN": 53.5, "PBEsol": 39.9, "PBEsol on the mesh": 41.4}, "axial_b_MHz": {"HSE06": 20.1, "DD-PBE0": 20.3, "r²SCAN": 20.6, "PBEsol": 19.8, "PBEsol on the mesh": 15.3}, "principal_values_in_HSE06_MHz": [86.8, 27.6, 25.7], "axis_of_b_in_HSE06": "0.31 0.66 0.68", "quadrupole_coupling_eQVzz/h_MHz": {"HSE06": 26.1, "DD-PBE0": 24.9, "r²SCAN": 25.6, "PBEsol": 23.4, "PBEsol on the mesh": 23.4}, "η_in_HSE06": 0.43}, {"nucleus": "⁶⁹Ga", "count": 1, "caution": "Some of these results are doubtful; see the notes after them.", "place_Å": "-0.11 0.30 1.00", "from_the_nearest_atom_with_the_most_spin_Å": 2.46, "neighbours": "1 N at 2.03 Å, 1 Ga at 2.46 Å and 2 As at 2.54 to 2.58 Å", "spin_on_each_atom": {"HSE06": 0.041, "DD-PBE0": 0.041, "r²SCAN": 0.039, "PBEsol": 0.04, "PBEsol on the mesh": 0.028}, "spin_in_its_sphere_in_HSE06": {"s": 0.003, "p": 0.03, "d": 0.006}, "isotropic_a_MHz": {"HSE06": 42.7, "DD-PBE0": 51.0, "r²SCAN": 53.5, "PBEsol": 64.4, "PBEsol on the mesh": 21.2}, "axial_b_MHz": {"HSE06": 14.6, "DD-PBE0": 13.7, "r²SCAN": 14.4, "PBEsol": 12.6, "PBEsol on the mesh": 8.41}, "principal_values_in_HSE06_MHz": [72.0, 29.8, 26.4], "axis_of_b_in_HSE06": "-0.58 0.60 0.56", "notes_on_the_results": {"caution": ["Between the one k-point and the mesh, PBEsol differs by over a third in this shell's largest hyperfine coupling, so every method is rough there."]}}, {"nucleus": "⁷⁵As", "count": 1, "place_Å": "-1.26 -4.29 -0.06", "from_the_nearest_atom_with_the_most_spin_Å": 3.83, "neighbours": "4 Ga at 2.45 to 2.47 Å", "spin_on_each_atom": {"HSE06": 0.045, "DD-PBE0": 0.042, "r²SCAN": 0.043, "PBEsol": 0.039, "PBEsol on the mesh": 0.042}, "spin_in_its_sphere_in_HSE06": {"s": 0.002, "p": 0.024, "d": 0.001}, "isotropic_a_MHz": {"HSE06": 29.1, "DD-PBE0": 25.8, "r²SCAN": 36.3, "PBEsol": 26.6, "PBEsol on the mesh": 34.3}, "axial_b_MHz": {"HSE06": 17.6, "DD-PBE0": 16.5, "r²SCAN": 17.1, "PBEsol": 14.8, "PBEsol on the mesh": 15.2}, "principal_values_in_HSE06_MHz": [64.2, 13.3, 9.7], "axis_of_b_in_HSE06": "0.66 0.75 -0.03", "quadrupole_coupling_eQVzz/h_MHz": {"HSE06": 33.9, "DD-PBE0": 31.3, "r²SCAN": 31.1, "PBEsol": 28.8, "PBEsol on the mesh": 28.1}, "η_in_HSE06": 0.35}, {"nucleus": "⁷⁵As", "count": 1, "caution": "Some of these results are doubtful; see the notes after them.", "place_Å": "4.42 -1.47 2.76", "from_the_nearest_atom_with_the_most_spin_Å": 4.06, "neighbours": "4 Ga at 2.44 to 2.46 Å", "spin_on_each_atom": {"HSE06": 0.034, "DD-PBE0": 0.034, "r²SCAN": 0.036, "PBEsol": 0.032, "PBEsol on the mesh": 0.038}, "spin_in_its_sphere_in_HSE06": {"s": 0.001, "p": 0.019}, "isotropic_a_MHz": {"HSE06": 24.8, "DD-PBE0": 20.2, "r²SCAN": 28.2, "PBEsol": 20.2, "PBEsol on the mesh": 23.2}, "axial_b_MHz": {"HSE06": 13.0, "DD-PBE0": 12.8, "r²SCAN": 13.6, "PBEsol": 12.2, "PBEsol on the mesh": 14.1}, "principal_values_in_HSE06_MHz": [50.8, 12.1, 11.4], "axis_of_b_in_HSE06": "0.56 0.50 0.66", "quadrupole_coupling_eQVzz/h_MHz": {"HSE06": 6.59, "DD-PBE0": 7.57, "r²SCAN": 7.21, "PBEsol": 8.35, "PBEsol on the mesh": 4.31}, "η_in_HSE06": 0.41, "notes_on_the_results": {"caution": ["Between the one k-point and the mesh, PBEsol differs by over a third in this shell's quadrupole coupling, so every method is rough there."]}}, {"nucleus": "⁷⁵As", "count": 1, "place_Å": "1.59 -4.31 -2.92", "from_the_nearest_atom_with_the_most_spin_Å": 4.16, "neighbours": "4 Ga at 2.44 to 2.47 Å", "spin_on_each_atom": {"HSE06": 0.044, "DD-PBE0": 0.045, "r²SCAN": 0.044, "PBEsol": 0.045, "PBEsol on the mesh": 0.038}, "spin_in_its_sphere_in_HSE06": {"s": 0.001, "p": 0.024, "d": 0.001}, "isotropic_a_MHz": {"HSE06": 15.5, "DD-PBE0": 13.5, "r²SCAN": 23.6, "PBEsol": 15.9, "PBEsol on the mesh": 17.6}, "axial_b_MHz": {"HSE06": 17.6, "DD-PBE0": 17.7, "r²SCAN": 18.1, "PBEsol": 17.2, "PBEsol on the mesh": 14.2}, "principal_values_in_HSE06_MHz": [50.7, -3.72, -0.49], "axis_of_b_in_HSE06": "-0.07 0.70 0.71", "quadrupole_coupling_eQVzz/h_MHz": {"HSE06": 14.5, "DD-PBE0": 11.9, "r²SCAN": 12.4, "PBEsol": 9.24, "PBEsol on the mesh": 11.8}, "η_in_HSE06": 0.31}], "agreement_between_methods": {"about": "Each is against HSE06. The overlap is 1 − Σ|s − s′|/Σ(|s| + |s′|) over all atoms, and is 1 where their spins are the same. The counts and the mean are over the shells above that have a principal value of 5 MHz or more in HSE06, and the mean is of the changes' sizes, in the principal value whose axis lies nearest to that of HSE06's largest.", "DD-PBE0": {"overlap_of_the_atoms'_spins": 0.94, "shells_with_the_same_sign_of_a": "7 of 7", "same_strongest_shell": true, "mean_change_in_the_largest_principal_value_percent": 10}, "r²SCAN": {"overlap_of_the_atoms'_spins": 0.95, "shells_with_the_same_sign_of_a": "7 of 7", "same_strongest_shell": true, "mean_change_in_the_largest_principal_value_percent": 12}, "PBEsol": {"overlap_of_the_atoms'_spins": 0.87, "shells_with_the_same_sign_of_a": "7 of 7", "same_strongest_shell": true, "mean_change_in_the_largest_principal_value_percent": 18}}, "host_crystal": {"space_group": "F-43m", "primitive_cell_Å": ["2.8340 -2.8341 0.0000", "-2.8340 0.0000 -2.8340", "2.8340 2.8341 0.0000"], "supercell_matrix": [[3, 6, 3], [3, 0, 3], [3, 0, -3]], "nearest_image_Å": 17}, "run_times": ["a rough start in PBEsol or PBEsol+U, an HSE06 relaxation, and the couplings in HSE06 and then in the three other methods, and in PBEsol on a mesh, in VASP (216 atoms): 9,192 s on 32 vCPUs (Intel Xeon)."]}